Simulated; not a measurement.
{"formula": "BaAg3Sn", "space_group": "I4mm", "property": "Mössbauer parameters", "of": {"nucleus": "119Sn"}, "method": {"name": "r²SCAN", "program": "dft", "known_error": "In our tests its isomer shifts missed 27 measured ones by 0.12 mm/s on average, and its splittings were typically a quarter off, and too large for tin(II)."}, "notes": ["The parameters are for atoms at rest. Velocities are for the γ ray of 23.87 keV. The splitting has the sign of eQVzz, for the excited level's tabulated quadrupole moment Q of −132 mb (Stone, IAEA, INDC(NDS)-0833, 2021).", "The isomer shift is against CaSnO₃ or SnO₂, from the density at the nucleus by a straight line that is fitted to the measured shifts of 27 sites. How well it ranks similar crystals hasn't been tested.", "Spin–orbit coupling is left out, which can move the gradients at and beside Sn. In our tests it moved some heavy elements' by next to nothing, and Bi's in Bi₂Se₃ by over half."], "values": {"sites": {"Sn": {"isomer_shift_mm_per_s": 1.88, "quadrupole_splitting_mm_per_s": -0.51, "Vzz_1e21_V_per_m2": 6.12, "asymmetry": 0, "Vzz_axis": "along c (towards a neighbouring Ag)"}}}, "structure": {"cell": {"a": 5.021, "c": 10.369}, "sites": [["Ba", "2a", 0, 0, 0], ["Ag", "2a", 0, 0, 0.3674], ["Ag", "4b", 0, 0.5, 0.2441], ["Sn", "2a", 0, 0, 0.6346]], "relaxed_in": "r²SCAN", "starting_structure": "a calculated one from the Alexandria database"}, "ground_state": {"method": "r²SCAN", "program": "dft", "energy_above_hull_meV_per_atom": 61, "magnetic_order": "none"}, "notes_on_the_results": {"notes": ["By Löwdin's projections, Sn's valence shell holds 1.50 s and 3.32 p electrons, of which the p orbital along the axis of Vzz holds 1.08 electrons, and the two across it 1.12 each on average. These counts move charge from anions to cations, so they compare only between sites with like neighbours, and to about 0.03 electron. In our tests an imbalance of under 0.2 electron followed the gradient poorly. In a few test crystals an s electron was worth about +3.6 mm/s of shift, and a p electron −0.4.", "The remaining notes are on the crystal's structure and ground state.", "The crystal's relaxation began in space group Fmm2 with 5 atoms in the primitive cell, and ended within 0.03 Å of the higher symmetry of space group I4mm."]}, "run_times": {"this_property": ["r²SCAN single point with electric field gradients, 2 runs (5 atoms): 68 s (1,600 k-points) and 74 s (3,200 k-points) on 4 vCPUs (Intel Xeon).", "r²SCAN single point (5 atoms, 800 k-points): 40 s on 4 vCPUs (Intel Xeon).", "Together these used 12 vCPU-minutes."]}}